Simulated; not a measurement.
{"formula": "Cs2PdI2Cl4", "space_group": "I4/mmm", "property": "Bader charges", "method": {"name": "r²SCAN+rVV10, with Bader's analysis of the density", "program": "our DFT code", "known_error": "In our tests on over 100 crystals, our DFT code's and VASP's mean charges of an element differed by 0.01 e in the median, and by about 0.3 e at most, in perchlorates, where our DFT code's match a calculation with all the electrons."}, "notes": ["A Bader charge is not an oxidation state: in a salt it's usually smaller, and in an alloy it also counts how the atoms share the space.", "Our own script averages the atoms' charges, and gives any maximum of the density on a bond between two like atoms of a non-metal or metalloid to those atoms.", "The values leave out spin–orbit coupling.", "The remaining notes are on the crystal's structure and ground state.", "With spin–orbit coupling a gap in r²SCAN+rVV10 is usually too narrow, so it needn't be nearer the real one than the gap without."], "caution": "The crystal's structure or ground state is in some doubt; see the notes after the results.", "structure": {"cell": {"a": 8.082, "c": 8.817}, "sites": [["Cs", "4d", 0, 0.5, 0.25], ["Pd", "2a", 0, 0, 0], ["I", "4e", 0, 0, 0.3391], ["Cl", "8h", 0.2026, 0.2026, 0]], "relaxed_in": "r²SCAN+rVV10", "starting_structure": "a measured one from the Crystallography Open Database"}, "values": {"mean_charges_e": {"Cs": 0.87, "Pd": 0.69, "I": -0.09, "Cl": -0.56}, "mean_basin_volumes_Å3": {"Cs": 37.3, "Pd": 15.4, "I": 40.2, "Cl": 29.4}}, "ground_state": {"method": "r²SCAN+rVV10", "program": "our DFT code", "energy_above_hull_meV_per_atom": 0, "magnetic_order": "none"}, "notes_on_the_results": {"notes": ["The remaining notes are on the crystal's structure and ground state.", "In our tests on compounds of Rh, Ir, Pd, Pt or Au with oxygen or a halogen, so narrow a gap in r²SCAN+rVV10 was typically 45 to 65% narrower than HSE06's, which may itself be too wide."]}, "run_times": {"this_property": ["Our DFT code, r²SCAN+rVV10 single point with Bader charges (9 atoms, 5×5×5 k-mesh): 18 s on 4 vCPUs (AMD EPYC)."]}}